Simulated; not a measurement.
{"formula": "Dy(OH)2Cl", "space_group": "P2_1/m", "property": "relaxed structure and formation energy", "method": {"name": "r²SCAN+rVV10", "program": "our DFT code", "known_error": "On layered crystals in our tests, it missed measured formation enthalpies by 0.08 eV per atom and volumes by 1.9% on average. Its competing phases and elements may have used any of our builds. Put on one zero, their energies agreed within 0.13 meV per atom in nine of ten, but about one magnetic run in fifty ended in another state."}, "notes": ["The hull is built from a list of measured and predicted phases of these elements, in the same method. Most of those were relaxed by a learned potential and then loosely by DFT, which in a few left the potential's cell as it was.", "The formation energy leaves out zero-point energy, which matters with so much hydrogen.", "A label such as O1 counts that element's sites, in the structure's order.", "Dy is calculated as trivalent, with its 4f electrons held in the core, so their moment and levels are left out. Its PAW file is pslibrary's, regenerated with an added f projector that was set by agreement with VASP.", "Holding 4f in the core leaves false steps in formation energy from one lanthanide to the next. In our tests against measurement, and relative to La₂O₃, the sesquioxides in plain r²SCAN are bound too weakly by 0.4 eV for each Pr, 0.25 for Nd and 0.1 for Sm, and too strongly by up to 0.1 for Tb to Er and 0.2 for Tm. Gd's and Lu's, with 4f in the valence, are 0.15 and 0.2 too weak on that scale. The steps are smaller in alloys. The energy above the hull mostly cancels these steps. A frozen 4f shell overstates the lanthanides' contraction. In our r²SCAN tests against measured cells, insulators' volumes were typically 2% too large with Pr or Nd and 1 to 2% too small with Dy to Tm, against 0.5% too large with Y, La or Lu.", "The gap in r²SCAN+rVV10 is usually too narrow, but the 4f levels that are left out, above all Pr's and Tb's, can really lie inside a wide gap, and make the real one narrower still."], "structure": {"cell": {"a": 6.092, "b": 3.624, "c": 6.592, "beta": 108.52}, "sites": [["Dy", "2e", 0.2074, 0.25, 0.3814], ["O", "2e", 0.0564, 0.25, 0.6623], ["O", "2e", 0.603, 0.25, 0.4116], ["H", "2e", 0.1633, 0.25, 0.8067], ["H", "2e", 0.6213, 0.25, 0.2711], ["Cl", "2e", 0.7361, 0.25, 0.9328]], "relaxed_in": "r²SCAN+rVV10", "before_relaxation": {"source": "a measured one from the Crystallography Open Database", "space_group": "P2_1/m", "cell": {"a": 6.201, "b": 3.65, "c": 6.624, "beta": 108.03}, "sites": [["Dy", "2e", 0.2102, 0.25, 0.3831], ["O", "2e", 0.0529, 0.25, 0.6632], ["O", "2e", 0.6015, 0.25, 0.4096], ["H", "2e", 0.1681, 0.25, 0.8032], ["H", "2e", 0.6228, 0.25, 0.269], ["Cl", "2e", 0.7365, 0.25, 0.9321]]}}, "values": {"formation_energy_eV_per_atom": -2.384, "energy_above_hull_meV_per_atom": 0, "band_gap_eV": 5.28, "gap_is_direct": true, "least_direct_gap_eV": 5.28, "density_g_per_cm3": 5.58, "volume_Å3_per_atom": 11.5, "magnetic_order_without_4f_moments": "none", "dimensions_of_bonding": 3, "is_polar": false, "nearest_neighbours_Å": {"O–H": 0.97, "Dy–O": 2.31, "H–Cl": 2.44}, "neighbours": {"Dy": "6 O at 2.31 to 2.38 Å and 3 Cl (2 at 2.85 and 1 at 3.40 Å) [1 more Cl at 4.02 Å]", "O1": "1 H at 0.97 Å and 3 Dy (1 at 2.31 and 2 at 2.38 Å)", "O2": "1 H at 0.97 Å and 3 Dy (2 at 2.34 and 1 at 2.35 Å)", "H1": "1 O at 0.97 Å, facing 2 Cl at 2.44 Å (O–H···Cl 129°)", "H2": "1 O at 0.97 Å, facing 1 Cl at 2.54 Å (O–H···Cl 171°)", "Cl": "2 H at 2.44 Å (bonded to other atoms) and 3 Dy (2 at 2.85 and 1 at 3.40 Å, the nearest two 79° apart)"}, "shortest_distances_of_other_pairs_Å": {"Dy–Dy": 3.62}, "lowest_mixture_of_other_formulas": [{"formula": "DyCl3·6H2O", "space_group": "P2/c", "share_of_atoms": 0.407, "formation_energy_eV_per_atom": -1.425, "structure_is_by_analogy": true}, {"formula": "DyOCl", "space_group": "P4/nmm", "share_of_atoms": 0.333, "formation_energy_eV_per_atom": -3.556, "structure_is_from": "the Materials Project"}, {"formula": "Dy(OH)3", "space_group": "P6_3/m", "share_of_atoms": 0.259, "formation_energy_eV_per_atom": -2.175, "structure_is_from": "the Materials Project"}], "energy_above_that_mixture_meV_per_atom": -55}, "measured": ["Measured at 140 K: a = 6.201 Å, b = 3.650 Å, c = 6.624 Å and β = 108.03° (Zehnder et al., Inorganic Chemistry, 2010; COD 4315694). The relaxed volume is 3.2% smaller. In the measured cell, the relaxed fractional coordinates put every atom within 0.05 Å of its measured place.", "Measured: volume 11.88 Å³/atom (140 K, diffraction)."], "notes_on_the_results": {"notes": ["DFT reaches this structure both by itself and after a learned potential has taken the relaxation's first steps. No distortion of lower symmetry was looked for, except any that an order of spins or orbitals brings, so the crystal may be unstable against one.", "Through its 6 O and 3 Cl, Dy shares faces with 2 Dy, and edges with 6 Dy.", "The strongest bonds, judged by their lengths, form a three-dimensional network, which would be layers without the Dy–Cl bonds of 3.40 Å or more.", "The formation energy is relative to hcp Dy (taken without spin, though weak 5d moments would lower that metal by about 20 meV per atom in r²SCAN with 4f frozen), O₂ molecules, H₂ molecules and Cl₂ molecules.", "Another structure of this formula, one built by analogy with a form of TmO₂H₂Cl, in space group Pnma, is level with the crystal, and has nearly the same volume.", "The relaxed crystal is itself among the listed phases, and the Materials Project or the COD lists a sample in its space group.", "No moments survive from a start with parallel spins.", "The band gap is direct, at Γ."]}, "run_times": {"relaxation_and_ground_state": ["Our DFT code, r²SCAN+rVV10 single point, 2 runs (12 atoms, spin-polarised): 9 s (72 k-points) and 9 s (60 k-points) on 16 vCPUs (Intel Xeon).", "Our DFT code, r²SCAN+rVV10 relaxation, 4 runs (12 atoms): from 10 s (72 k-points, 2 steps) to 25 s (48 k-points, 7 steps) on 16 vCPUs (Intel Xeon), summing to 72 s.", "Our DFT code, r²SCAN+rVV10 relaxation (12 atoms, 48 k-points, 6 steps): 14 s on 4 vCPUs (Intel Xeon Platinum 8259CL).", "Our DFT code, r²SCAN+rVV10 single point with band energies (12 atoms, 72 k-points, bands at 137 k-points): 8 s on 16 vCPUs (AMD EPYC).", "Our DFT code, r²SCAN+rVV10 single point with band energies (12 atoms, 72 k-points, bands at 5 k-points): 7 s on 4 vCPUs (AMD EPYC).", "Together these used 28 vCPU-minutes."]}}